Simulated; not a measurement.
{"formula": "Sr2Pd5Ge4", "space_group": "Cmce", "property": "relaxed structure and formation energy", "method": {"name": "r²SCAN", "program": "dft", "known_error": "On alloys and other crystals with few anions or none in our tests, it missed measured formation enthalpies by 0.05 eV per atom and volumes by 1.5% on average. Its competing phases and elements may have used any of our builds. Put on one zero, their energies agreed within 0.13 meV per atom in nine of ten, but about one magnetic run in fifty ended in another state."}, "notes": ["A learned potential took the relaxation's first steps, and DFT finished it. No distortion of lower symmetry was looked for, except any that an order of spins or orbitals brings, so the crystal may be unstable against one.", "The hull is built from a list of measured and predicted phases of these elements, in the same method. Most of those were relaxed by a learned potential and then loosely by DFT, which in a few left the potential's cell as it was.", "In our tests the cohesive energies of 22 transition metals missed by 0.4 eV per atom on average, and a compound carries its elements' errors in proportion.", "The states at the Fermi level are averaged over about 0.1 eV.", "A label such as Pd1 counts that element's sites, in the structure's order.", "The formation energy is relative to fcc Sr (ferromagnetic in r²SCAN, unlike the real metal; the moments lower that metal by about 8 meV per Sr atom), fcc Pd (ferromagnetic in r²SCAN, unlike the real metal; the moments lower that metal by about 10 meV per Pd atom) and diamond Ge.", "Our list of phases has no other structure of this formula, so none was compared."], "structure": {"cell": {"a": 10.509, "b": 14.332, "c": 5.841}, "sites": [["Sr", "8f", 0, 0.1405, 0.467], ["Pd", "4a", 0, 0, 0], ["Pd", "8e", 0.25, 0.024, 0.25], ["Pd", "8e", 0.25, 0.2269, 0.25], ["Ge", "16g", 0.166, 0.1258, 0.9396]], "relaxed_in": "r²SCAN", "before_relaxation": {"source": "a guess, made by putting other elements into another crystal's structure, and relaxing or resizing it with learned potentials", "space_group": "Cmce", "cell": {"a": 10.459, "b": 14.372, "c": 5.844}, "sites": [["Sr", "8f", 0, 0.1401, 0.4721], ["Pd", "4a", 0, 0, 0], ["Pd", "8e", 0.25, 0.0237, 0.25], ["Pd", "8e", 0.25, 0.2282, 0.25], ["Ge", "16g", 0.1657, 0.1263, 0.9431]]}}, "values": {"formation_energy_eV_per_atom": -0.707, "energy_above_hull_meV_per_atom": 4, "cohesive_energy_eV_per_atom": 4.31, "band_gap_eV": 0.0, "states_at_fermi_level_per_eV_per_atom": 0.4, "unenhanced_sommerfeld_coefficient_mJ_per_K2_per_mol_of_atoms": 0.93, "density_g_per_cm3": 7.53, "volume_Å3_per_atom": 20.0, "magnetic_order": "none", "dimensions_of_bonding": 3, "is_polar": false, "nearest_neighbours_Å": {"Pd–Ge": 2.48, "Sr–Pd": 3.17}, "neighbours": {"Sr": "10 Pd at 3.17 to 3.90 Å, 8 Ge at 3.27 to 3.78 Å and 1 Sr at 4.05 Å", "Pd1": "4 Ge at 2.53 Å, 4 Pd at 3.03 Å and 4 Sr (2 at 3.39 and 2 at 3.71 Å)", "Pd2": "4 Ge (2 at 2.49 and 2 at 2.57 Å), 5 Pd (1 at 2.91, 2 at 3.00 and 2 at 3.03 Å) and 2 Sr at 3.36 Å", "Pd3": "4 Ge (2 at 2.48 and 2 at 2.54 Å), 3 Pd (1 at 2.91 and 2 at 3.00 Å) and 4 Sr (2 at 3.17 and 2 at 3.64 Å)", "Ge": "5 Pd at 2.48 to 2.57 Å, 1 Ge at 2.83 Å and 4 Sr at 3.27 to 3.78 Å [2 more Ge at 3.49 to 3.67 Å]"}, "lowest_mixture_of_other_formulas": [{"formula": "SrPd2Ge2", "space_group": "I4/mmm", "share_of_atoms": 0.682, "formation_energy_eV_per_atom": -0.731, "structure_is_from": "the Materials Project"}, {"formula": "SrPd5Ge3", "space_group": "Pnma", "share_of_atoms": 0.204, "formation_energy_eV_per_atom": -0.655, "structure_is_by_analogy": true}, {"formula": "SrPd3Ge", "space_group": "I4_1md", "share_of_atoms": 0.114, "formation_energy_eV_per_atom": -0.696, "structure_is_by_analogy": true}], "energy_above_that_mixture_meV_per_atom": 4}, "notes_on_the_results": {"notes": ["The relaxed crystal is itself among the listed phases, one built by analogy with a form of Ba₂Pd₅Ge₄.", "No lower state came from starting with parallel spins."]}, "run_times": {"relaxation_and_ground_state": ["The learned potential PET-MAD, first guess at the structure, which DFT may not use (22 atoms): 17 s on 4 vCPUs (Intel Xeon).", "r²SCAN single point, 2 runs (22 atoms): 23 s (24 k-points, spin-polarised) and 25 s (80 k-points, light settings) on 4 vCPUs (Intel Xeon).", "r²SCAN single point, 3 runs (22 atoms): from 15 s (80 k-points, spin-polarised, light settings) to 38 s (224 k-points) on 16 vCPUs (Intel Xeon), summing to 71 s.", "r²SCAN relaxation, 2 runs (22 atoms): 21 s (96 k-points, 5 steps) and 33 s (224 k-points, 4 steps) on 16 vCPUs (Intel Xeon).", "r²SCAN single point with band energies (22 atoms, 120 k-points, bands at 116 k-points): 52 s on 16 vCPUs (Intel Xeon).", "Together these used 52 vCPU-minutes."]}}